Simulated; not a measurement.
{"formula": "InVSbO6", "space_group": "C2/c", "property": "infrared spectrum", "method": {"name": "r²SCAN+U (U = 1 eV on V), from the harmonic vibrations at Γ and the Born charges, with those charges from Berry phases, and with the electronic permittivity in HSE06", "program": "dft", "known_error": "In our tests of r²SCAN on 200 measured infrared and Raman lines of 41 crystals, half of the frequencies were within 1.6% and nine in ten within 7%, soft ones worst, but no intensity was compared with a measurement; none of those tests was on a magnet."}, "notes": ["In our tests HSE06's electronic permittivity was 5% below the measured one in MnO, and 7 to 25% below PBEsol+U's in four oxides.", "By symmetry, the optical modes are 11Ag + 13Bg, seen in Raman spectra alone; and 13Au + 14Bu, seen in infrared spectra alone.", "Only a few kinds of bond are examined in naming a mode's motion, so it may also stretch others.", "The lines are at their harmonic, transverse frequencies. Stability away from Γ wasn't calculated. Intensities are areas, averaged over directions and for a mole of the formula as it's written. A relative one has the largest as 100, and is null where symmetry forbids the line. Brackets give the direction of the field that is absorbed. Only the main shares of the kinetic energy are given.", "The values leave out spin–orbit coupling.", "The remaining notes are on the crystal's structure and ground state.", "r²SCAN+U can choose the wrong magnetic order, or give one to a crystal that really has none.", "A U can give moments to a compound with one d electron that really has none, as it does the metal SrVO₃, and VO₂, whose ions really pair.", "With a U, an order of the d orbitals can distort a crystal far more than it really does."], "caution": "Some of these results are doubtful; see the notes after them.", "structure": {"cell": {"a": 5.045, "b": 8.99, "c": 9.161, "beta": 90.78}, "sites": [["In", "4a", 0, 0, 0], ["V", "4e", 0, 0.3369, 0.25], ["Sb", "4e", 0, 0.6628, 0.25], ["O", "8f", 0.144, 0.4945, 0.1349], ["O", "8f", 0.1727, 0.1744, 0.1332], ["O", "8f", 0.1871, 0.1798, 0.6366]], "relaxed_in": "r²SCAN+U (U = 1 eV on V)", "starting_structure": "a calculated one from the Alexandria database"}, "values": {"infrared_active_lines": 27, "strongest_line_cm-1": 471, "its_intensity_km_per_mol": 1467, "total_intensity_km_per_mol": 9062, "highest_polar_longitudinal_frequency_cm-1": 777, "lines": [{"frequency_cm-1": 108, "symmetry": "Ag", "relative_intensity": null, "raman_active": true, "kinetic_energy": "Sb 54%, O 28%, V 18%"}, {"frequency_cm-1": 112, "symmetry": "Bg", "relative_intensity": null, "raman_active": true, "kinetic_energy": "Sb 53%, O 28%, V 19%"}, {"frequency_cm-1": 113, "symmetry": "Bu (⊥ b)", "relative_intensity": 15, "raman_active": false, "kinetic_energy": "In 63%, Sb 21%"}, {"frequency_cm-1": 126, "symmetry": "Bg", "relative_intensity": null, "raman_active": true, "kinetic_energy": "Sb 78%"}, {"frequency_cm-1": 140, "symmetry": "Au (∥ b)", "relative_intensity": 0, "raman_active": false, "kinetic_energy": "In 92%"}, {"frequency_cm-1": 155, "symmetry": "Bu (⊥ b)", "relative_intensity": 4, "raman_active": false, "kinetic_energy": "In 56%, Sb 27%"}, {"frequency_cm-1": 165, "symmetry": "Bu (⊥ b)", "relative_intensity": 13, "raman_active": false, "kinetic_energy": "O 39%, In 34%, V 23%"}, {"frequency_cm-1": 174, "symmetry": "Bg", "relative_intensity": null, "raman_active": true, "kinetic_energy": "V 56%, O 37%"}, {"frequency_cm-1": 177, "symmetry": "Au (∥ b)", "relative_intensity": 3, "raman_active": false, "kinetic_energy": "In 76%, Sb 17%"}, {"frequency_cm-1": 192, "symmetry": "Bu (⊥ b)", "relative_intensity": 9, "raman_active": false, "kinetic_energy": "In 68%, Sb 17%"}, {"frequency_cm-1": 200, "symmetry": "Au (∥ b)", "relative_intensity": 0, "raman_active": false, "kinetic_energy": "In 89%"}, {"frequency_cm-1": 224, "symmetry": "Au (∥ b)", "relative_intensity": 7, "raman_active": false, "kinetic_energy": "O 90%"}, {"frequency_cm-1": 225, "symmetry": "Bu (⊥ b)", "relative_intensity": 0, "raman_active": false, "kinetic_energy": "O 89%"}, {"frequency_cm-1": 269, "symmetry": "Bg", "relative_intensity": null, "raman_active": true, "kinetic_energy": "O 80%"}, {"frequency_cm-1": 273, "symmetry": "Ag", "relative_intensity": null, "raman_active": true, "kinetic_energy": "O 90%"}, {"frequency_cm-1": 294, "symmetry": "Bu (⊥ b)", "relative_intensity": 82, "raman_active": false, "kinetic_energy": "O 78%"}, {"frequency_cm-1": 303, "symmetry": "Au (∥ b)", "relative_intensity": 39, "raman_active": false, "kinetic_energy": "O 80%, Sb 17%"}, {"frequency_cm-1": 312, "symmetry": "Bg", "relative_intensity": null, "raman_active": true, "kinetic_energy": "O 80%"}, {"frequency_cm-1": 322, "symmetry": "Bu (⊥ b)", "relative_intensity": 3, "raman_active": false, "kinetic_energy": "O 66%, V 18%"}, {"frequency_cm-1": 325, "symmetry": "Ag", "relative_intensity": null, "raman_active": true, "kinetic_energy": "O 76%, Sb 21%"}, {"frequency_cm-1": 346, "symmetry": "Bg", "relative_intensity": null, "raman_active": true, "kinetic_energy": "O 86%"}, {"frequency_cm-1": 360, "symmetry": "Bu (⊥ b)", "relative_intensity": 2, "raman_active": false, "kinetic_energy": "V 56%, Sb 24%, O 16%"}, {"frequency_cm-1": 367, "symmetry": "Bg", "relative_intensity": null, "raman_active": true, "kinetic_energy": "V 48%, O 31%, Sb 21%"}, {"frequency_cm-1": 368, "symmetry": "Au (∥ b)", "relative_intensity": 14, "raman_active": false, "kinetic_energy": "O 75%, V 22%"}, {"frequency_cm-1": 374, "symmetry": "Ag", "relative_intensity": null, "raman_active": true, "kinetic_energy": "V 61%, O 35%"}, {"frequency_cm-1": 377, "symmetry": "Au (∥ b)", "relative_intensity": 5, "raman_active": false, "kinetic_energy": "V 44%, O 43%"}, {"frequency_cm-1": 403, "symmetry": "Ag", "relative_intensity": null, "raman_active": true, "kinetic_energy": "O 96%"}, {"frequency_cm-1": 445, "symmetry": "Au (∥ b)", "relative_intensity": 100, "raman_active": false, "kinetic_energy": "O 89%", "motion": "stretches V–O"}, {"frequency_cm-1": 451, "symmetry": "Ag", "relative_intensity": null, "raman_active": true, "kinetic_energy": "O 93%", "motion": "stretches V–O"}, {"frequency_cm-1": 471, "symmetry": "Bu (⊥ b)", "relative_intensity": 100, "raman_active": false, "kinetic_energy": "O 92%", "motion": "stretches V–O"}, {"frequency_cm-1": 486, "symmetry": "Bg", "relative_intensity": null, "raman_active": true, "kinetic_energy": "O 96%", "motion": "stretches V–O"}, {"frequency_cm-1": 490, "symmetry": "Au (∥ b)", "relative_intensity": 44, "raman_active": false, "kinetic_energy": "O 90%", "motion": "stretches V–O"}, {"frequency_cm-1": 492, "symmetry": "Bu (⊥ b)", "relative_intensity": 42, "raman_active": false, "kinetic_energy": "O 90%", "motion": "stretches V–O"}, {"frequency_cm-1": 494, "symmetry": "Bg", "relative_intensity": null, "raman_active": true, "kinetic_energy": "O 99%", "motion": "stretches V–O"}, {"frequency_cm-1": 501, "symmetry": "Ag", "relative_intensity": null, "raman_active": true, "kinetic_energy": "O 90%", "motion": "stretches V–O"}, {"frequency_cm-1": 520, "symmetry": "Bu (⊥ b)", "relative_intensity": 53, "raman_active": false, "kinetic_energy": "O 87%", "motion": "stretches V–O"}, {"frequency_cm-1": 531, "symmetry": "Ag", "relative_intensity": null, "raman_active": true, "kinetic_energy": "O 98%", "motion": "stretches Sb–O"}, {"frequency_cm-1": 532, "symmetry": "Bg", "relative_intensity": null, "raman_active": true, "kinetic_energy": "O 94%", "motion": "stretches V–O and Sb–O"}, {"frequency_cm-1": 544, "symmetry": "Bg", "relative_intensity": null, "raman_active": true, "kinetic_energy": "O 90%", "motion": "stretches Sb–O"}, {"frequency_cm-1": 561, "symmetry": "Bu (⊥ b)", "relative_intensity": 23, "raman_active": false, "kinetic_energy": "O 93%", "motion": "stretches Sb–O"}, {"frequency_cm-1": 568, "symmetry": "Au (∥ b)", "relative_intensity": 1, "raman_active": false, "kinetic_energy": "O 99%", "motion": "stretches Sb–O"}, {"frequency_cm-1": 596, "symmetry": "Bu (⊥ b)", "relative_intensity": 48, "raman_active": false, "kinetic_energy": "O 87%", "motion": "stretches Sb–O"}, {"frequency_cm-1": 629, "symmetry": "Ag", "relative_intensity": null, "raman_active": true, "kinetic_energy": "O 95%", "motion": "stretches Sb–O"}, {"frequency_cm-1": 645, "symmetry": "Bg", "relative_intensity": null, "raman_active": true, "kinetic_energy": "O 91%", "motion": "stretches Sb–O"}, {"frequency_cm-1": 645, "symmetry": "Ag", "relative_intensity": null, "raman_active": true, "kinetic_energy": "O 100%"}, {"frequency_cm-1": 649, "symmetry": "Au (∥ b)", "relative_intensity": 0, "raman_active": false, "kinetic_energy": "O 98%"}, {"frequency_cm-1": 663, "symmetry": "Au (∥ b)", "relative_intensity": 0, "raman_active": false, "kinetic_energy": "O 97%", "motion": "stretches Sb–O"}, {"frequency_cm-1": 680, "symmetry": "Bu (⊥ b)", "relative_intensity": 7, "raman_active": false, "kinetic_energy": "O 93%", "motion": "stretches Sb–O"}, {"frequency_cm-1": 691, "symmetry": "Au (∥ b)", "relative_intensity": 0, "raman_active": false, "kinetic_energy": "O 98%", "motion": "stretches Sb–O"}, {"frequency_cm-1": 697, "symmetry": "Ag", "relative_intensity": null, "raman_active": true, "kinetic_energy": "O 100%"}, {"frequency_cm-1": 730, "symmetry": "Bg", "relative_intensity": null, "raman_active": true, "kinetic_energy": "O 79%", "motion": "stretches Sb–O and V–O"}]}, "ground_state": {"method": "r²SCAN+U", "program": "dft", "energy_above_hull_meV_per_atom": 52, "magnetic_order": "ferromagnetic", "kind_of_order_is_decided_in_this_method": false}, "notes_on_the_results": {"notes": ["The second strongest line, at 445 cm⁻¹, is 100% as strong as the strongest, so a small error could make them change places.", "The Born charges, as means over directions and each element's atoms, are 3.94 for In, 5.02 for V, 4.71 for Sb and −2.28 for O. A line's dipole needn't follow from the mean Born charges, since their principal values run from 3.49 to 6.39 for V, from 3.01 to 5.56 for Sb and from −3.80 to −1.13 for O.", "The remaining notes are on the crystal's structure and ground state.", "The crystal's relaxation began in space group P-31c with 18 atoms in the primitive cell, and didn't keep that symmetry.", "The magnetic order is undecided, since the lowest states are too close to rank with confidence.", "The gap depends on the order: in r²SCAN+U and on the same k-points, another state, with opposed spins and no net moment, has a gap that is 0.10 eV wider."]}, "run_times": {"this_property": ["r²SCAN+U finite-difference Γ-point phonons with their ground state (18 atoms, 108 k-points, spin-polarised): 13 min on 16 vCPUs (Intel Xeon).", "r²SCAN+U single point with Berry-phase polarisation, 28 runs (18 atoms, 256 k-points, spin-polarised): 32 s to 2.1 min each on 16 vCPUs, summing to 35 min.", "HSE06 single point (18 atoms, 48 k-points, spin-polarised): 2.2 min on 16 vCPUs (AMD EPYC).", "HSE06 DFPT permittivity and Born charges with their ground state (18 atoms, 48 k-points, further k-points of its own for the field's response, spin-polarised): 11 min on 32 vCPUs (Intel Xeon).", "Together these used 19 vCPU-hours."]}}